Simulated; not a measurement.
{"material": "amorphous Ti₀.₇Ga₀.₃O₁.₈₅ on 4H-SiC", "family": "amorphous insulators on GaN and silicon carbide", "design": {"channel": "4H-SiC", "host": "Ti", "guest": "Ga", "share": 0.3, "nitrogen": 0}, "what": "one periodic stack of amorphous Ti₀.₇Ga₀.₃O₁.₈₅ and 4H-SiC(0001), with two interfaces", "formula": "Ga10Ti24C120H24O75Si120", "method": "Quenched from the melt with the learned potential PET-MAD, and partly relaxed in r²SCAN with the channel's inner planes held. The barriers use this stack's line-up, HSE06 edges for the channel, and dielectric-dependent PBE0 edges for the vibrating glass. The channel is two mirrored halves, whose backs are capped with hydrogen and face each other across a gap.", "check_against_measurements": {"summary": "Barriers for holes were compared with 18 photoemission values from three groups, mostly of simple oxides on GaN. A change of insulator within one group's values was 0.63 eV off, against 1.03 eV for predicting no change, but among the metal oxides alone it was hardly better than predicting no change. Barriers for electrons failed the same check (1.6 eV off, no better than no change), and oxynitrides, the interface's own dipole and the other properties are unchecked.", "properties": {"barrier for holes": {"bar": "missed, with an error in a change of 0.63 eV, where 0.5 was allowed and predicting no change gives 1.03", "least_change_taken_as_resolved": "0.65 eV"}}, "failed": {"barrier for electrons": "an error in a change of 1.63 eV, against a bar of 0.50 and 1.60 for predicting no change"}}, "known_limit": "Against 12 measured cases on GaN and SiC, ten of this method's conduction edges were within about 0.8 eV, as often high as low. MgO's was about 3 eV too low, and that of an oxide of Al and Ti 1.5 eV too high. So a change in the barrier for electrons between insulators was no better than predicting none.", "caveats": ["By our own rule, a cell is partly crystallised if its cations' strongest Bragg peak is over half a perfect crystal's. Glassy ones have 0.15 to 0.4 of it, and some lie between.", "The hybrid's gaps of these glasses can miss those of real films by about 2 eV either way. Silica's is 9.9 eV against a measured 8.9 (Afanas'ev and Stesmans, 2000), and MgO's barriers on GaN are 2.3 eV for holes and 0.1 for electrons, against a measured 1.2 and 2.8 (Supardan and colleagues, 2019)."], "quench_ps": 13.8, "partly_crystallised": false, "strongest_bragg_peak_of_the_cations": 0.359, "barriers_ev": {"electrons": 0.251, "holes": 1.632}, "r2scan_gap_at_one_k_point_ev": 1.49, "largest_force_left_ev_angstrom": 0.116, "structure_from_learned_potential": {"lattice_angstrom": [[9.228, 5.328, 0.0], [-9.228, 5.328, 0.0], [0.0, 0.0, 45.091]], "sites_fractional": [["Si", 0.0, 0.5028, 0.6086], ["Si", 0.1625, 0.8291, 0.6068], ["Si", 0.0004, 0.9992, 0.6088], ["Si", 0.1708, 0.3413, 0.6101], ["Si", 0.3376, 0.6728, 0.608], ["Si", 0.3284, 0.1606, 0.6088], ["Si", 0.4982, 0.5013, 0.6084], ["Si", 0.6723, 0.836, 0.6086], ["Si", 0.4999, 0.0011, 0.606], ["Si", 0.6653, 0.3329, 0.6074], ["Si", 0.8313, 0.6651, 0.6073], ["Si", 0.8325, 0.1681, 0.6076], ["C", 0.1681, 0.6662, 0.5936], ["C", 0.3308, 0.9972, 0.5933], ["C", 0.1661, 0.1699, 0.5954], ["C", 0.3349, 0.5042, 0.5942], ["C", 0.5045, 0.8361, 0.5938], ["C", 0.4968, 0.3321, 0.5951], ["C", 0.6653, 0.6661, 0.5939], ["C", 0.836, 0.0029, 0.5942], ["C", 0.6666, 0.1683, 0.5931], ["C", 0.832, 0.4992, 0.5937], ["C", 0.9976, 0.8324, 0.5933], ["C", 0.0012, 0.3353, 0.5954], ["Si", 0.1669, 0.6664, 0.552], ["Si", 0.3326, 0.9995, 0.5518], ["Si", 0.1664, 0.1675, 0.5528], ["Si", 0.3335, 0.5006, 0.5523], ["Si", 0.5009, 0.8335, 0.552], ["Si", 0.4991, 0.3331, 0.5525], ["Si", 0.6662, 0.6665, 0.5521], ["Si", 0.8339, 0.0005, 0.5522], ["Si", 0.6668, 0.1671, 0.5516], ["Si", 0.8332, 0.4998, 0.552], ["Si", 0.9994, 0.8332, 0.5518], ["Si", 0.0006, 0.3337, 0.5527], ["C", 0.1667, 0.5, 0.5381], ["C", 0.3333, 0.8333, 0.5381], ["C", 0.1667, 1.0, 0.5381], ["C", 0.3333, 0.3333, 0.5381], ["C", 0.5, 0.6667, 0.5381], ["C", 0.5, 0.1667, 0.5381], ["C", 0.6667, 0.5, 0.5381], ["C", 0.8333, 0.8333, 0.5381], ["C", 0.6667, 1.0, 0.5381], ["C", 0.8333, 0.3333, 0.5381], ["C", 0.0, 0.6667, 0.5381], ["C", 0.0, 0.1667, 0.5381], ["Si", 0.1667, 0.5, 0.4961], ["Si", 0.3333, 0.8333, 0.4961], ["Si", 0.1667, 1.0, 0.4961], ["Si", 0.3333, 0.3333, 0.4961], ["Si", 0.5, 0.6667, 0.4961], ["Si", 0.5, 0.1667, 0.4961], ["Si", 0.6667, 0.5, 0.4961], ["Si", 0.8333, 0.8333, 0.4961], ["Si", 0.6667, 1.0, 0.4961], ["Si", 0.8333, 0.3333, 0.4961], ["Si", 0.0, 0.6667, 0.4961], ["Si", 0.0, 0.1667, 0.4961], ["C", 0.1667, 0.6667, 0.4821], ["C", 0.3333, 0.0, 0.4821], ["C", 0.1667, 0.1667, 0.4821], ["C", 0.3333, 0.5, 0.4821], ["C", 0.5, 0.8333, 0.4821], ["C", 0.5, 0.3333, 0.4821], ["C", 0.6667, 0.6667, 0.4821], ["C", 0.8333, 0.0, 0.4821], ["C", 0.6667, 0.1667, 0.4821], ["C", 0.8333, 0.5, 0.4821], ["C", 0.0, 0.8333, 0.4821], ["C", 0.0, 0.3333, 0.4821], ["Si", 0.1667, 0.6667, 0.4402], ["Si", 0.3333, 0.0, 0.4402], ["Si", 0.1667, 0.1667, 0.4402], ["Si", 0.3333, 0.5, 0.4402], ["Si", 0.5, 0.8333, 0.4402], ["Si", 0.5, 0.3333, 0.4402], ["Si", 0.6667, 0.6667, 0.4402], ["Si", 0.8333, 0.0, 0.4402], ["Si", 0.6667, 0.1667, 0.4402], ["Si", 0.8333, 0.5, 0.4402], ["Si", 0.0, 0.8333, 0.4402], ["Si", 0.0, 0.3333, 0.4402], ["C", 1.0, 0.5, 0.4264], ["C", 0.1667, 0.8333, 0.4264], ["C", 0.0, 0.0, 0.4264], ["C", 0.1667, 0.3333, 0.4264], ["C", 0.3333, 0.6667, 0.4264], ["C", 0.3333, 0.1667, 0.4264], ["C", 0.5, 0.5, 0.4264], ["C", 0.6667, 0.8333, 0.4264], ["C", 0.5, 1.0, 0.4264], ["C", 0.6667, 0.3333, 0.4264], ["C", 0.8333, 0.6667, 0.4264], ["C", 0.8333, 0.1667, 0.4264], ["Si", 1.0, 0.5, 0.3844], ["Si", 0.1667, 0.8333, 0.3844], ["Si", 0.0, 0.0, 0.3844], ["Si", 0.1667, 0.3333, 0.3844], ["Si", 0.3333, 0.6667, 0.3844], ["Si", 0.3333, 0.1667, 0.3844], ["Si", 0.5, 0.5, 0.3844], ["Si", 0.6667, 0.8333, 0.3844], ["Si", 0.5, 1.0, 0.3844], ["Si", 0.6667, 0.3333, 0.3844], ["Si", 0.8333, 0.6667, 0.3844], ["Si", 0.8333, 0.1667, 0.3844], ["C", 0.1667, 0.6667, 0.3704], ["C", 0.3333, 0.0, 0.3704], ["C", 0.1667, 0.1667, 0.3704], ["C", 0.3333, 0.5, 0.3704], ["C", 0.5, 0.8333, 0.3704], ["C", 0.5, 0.3333, 0.3704], ["C", 0.6667, 0.6667, 0.3704], ["C", 0.8333, 0.0, 0.3704], ["C", 0.6667, 0.1667, 0.3704], ["C", 0.8333, 0.5, 0.3704], ["C", 0.0, 0.8333, 0.3704], ["C", 0.0, 0.3333, 0.3704], ["H", 0.1667, 0.6667, 0.3467], ["H", 0.3333, 0.0, 0.3467], ["H", 0.1667, 0.1667, 0.3467], ["H", 0.3333, 0.5, 0.3467], ["H", 0.5, 0.8333, 0.3467], ["H", 0.5, 0.3333, 0.3467], ["H", 0.6667, 0.6667, 0.3467], ["H", 0.8333, 0.0, 0.3467], ["H", 0.6667, 0.1667, 0.3467], ["H", 0.8333, 0.5, 0.3467], ["H", 0.0, 0.8333, 0.3467], ["H", 0.0, 0.3333, 0.3467], ["Si", 0.0009, 0.5028, 0.9998], ["Si", 0.1694, 0.8338, 0.0003], ["Si", 0.0036, 0.0058, 0.9988], ["Si", 0.171, 0.3334, 0.9985], ["Si", 0.3349, 0.6709, 0.0009], ["Si", 0.3311, 0.1631, 0.0006], ["Si", 0.4995, 0.5041, 0.999], ["Si", 0.6669, 0.835, 0.0001], ["Si", 0.5008, 0.0011, 0.0017], ["Si", 0.667, 0.3347, 0.0015], ["Si", 0.831, 0.665, 0.9998], ["Si", 0.8312, 0.1696, 0.9982], ["C", 0.1667, 0.667, 0.0144], ["C", 0.3337, 0.9995, 0.0149], ["C", 0.1681, 0.1685, 0.0143], ["C", 0.3332, 0.5018, 0.0134], ["C", 0.5018, 0.8351, 0.0147], ["C", 0.4979, 0.3349, 0.013], ["C", 0.667, 0.668, 0.0137], ["C", 0.8344, 0.0027, 0.0126], ["C", 0.6665, 0.1677, 0.0147], ["C", 0.8349, 0.5019, 0.0144], ["C", 1.0, 0.8344, 0.0122], ["C", 0.0024, 0.3348, 0.012], ["Si", 0.1665, 0.6665, 0.056], ["Si", 0.3333, 0.9999, 0.0563], ["Si", 0.1667, 0.1671, 0.0558], ["Si", 0.333, 0.4999, 0.0556], ["Si", 0.5005, 0.8336, 0.0562], ["Si", 0.4992, 0.3337, 0.0555], ["Si", 0.6667, 0.6668, 0.0557], ["Si", 0.8336, 0.0007, 0.0551], ["Si", 0.6668, 0.1667, 0.0561], ["Si", 0.8339, 0.5006, 0.056], ["Si", 0.9999, 0.8336, 0.0552], ["Si", 0.0006, 0.3334, 0.055], ["C", 0.1667, 0.5, 0.0697], ["C", 0.3333, 0.8333, 0.0697], ["C", 0.1667, 1.0, 0.0697], ["C", 0.3333, 0.3333, 0.0697], ["C", 0.5, 0.6667, 0.0697], ["C", 0.5, 0.1667, 0.0697], ["C", 0.6667, 0.5, 0.0697], ["C", 0.8333, 0.8333, 0.0697], ["C", 0.6667, 1.0, 0.0697], ["C", 0.8333, 0.3333, 0.0697], ["C", 0.0, 0.6667, 0.0697], ["C", 0.0, 0.1667, 0.0697], ["Si", 0.1667, 0.5, 0.1117], ["Si", 0.3333, 0.8333, 0.1117], ["Si", 0.1667, 1.0, 0.1117], ["Si", 0.3333, 0.3333, 0.1117], ["Si", 0.5, 0.6667, 0.1117], ["Si", 0.5, 0.1667, 0.1117], ["Si", 0.6667, 0.5, 0.1117], ["Si", 0.8333, 0.8333, 0.1117], ["Si", 0.6667, 1.0, 0.1117], ["Si", 0.8333, 0.3333, 0.1117], ["Si", 0.0, 0.6667, 0.1117], ["Si", 0.0, 0.1667, 0.1117], ["C", 0.1667, 0.6667, 0.1257], ["C", 0.3333, 0.0, 0.1257], ["C", 0.1667, 0.1667, 0.1257], ["C", 0.3333, 0.5, 0.1257], ["C", 0.5, 0.8333, 0.1257], ["C", 0.5, 0.3333, 0.1257], ["C", 0.6667, 0.6667, 0.1257], ["C", 0.8333, 0.0, 0.1257], ["C", 0.6667, 0.1667, 0.1257], ["C", 0.8333, 0.5, 0.1257], ["C", 0.0, 0.8333, 0.1257], ["C", 0.0, 0.3333, 0.1257], ["Si", 0.1667, 0.6667, 0.1675], ["Si", 0.3333, 0.0, 0.1675], ["Si", 0.1667, 0.1667, 0.1675], ["Si", 0.3333, 0.5, 0.1675], ["Si", 0.5, 0.8333, 0.1675], ["Si", 0.5, 0.3333, 0.1675], ["Si", 0.6667, 0.6667, 0.1675], ["Si", 0.8333, 0.0, 0.1675], ["Si", 0.6667, 0.1667, 0.1675], ["Si", 0.8333, 0.5, 0.1675], ["Si", 0.0, 0.8333, 0.1675], ["Si", 0.0, 0.3333, 0.1675], ["C", 1.0, 0.5, 0.1814], ["C", 0.1667, 0.8333, 0.1814], ["C", 0.0, 0.0, 0.1814], ["C", 0.1667, 0.3333, 0.1814], ["C", 0.3333, 0.6667, 0.1814], ["C", 0.3333, 0.1667, 0.1814], ["C", 0.5, 0.5, 0.1814], ["C", 0.6667, 0.8333, 0.1814], ["C", 0.5, 1.0, 0.1814], ["C", 0.6667, 0.3333, 0.1814], ["C", 0.8333, 0.6667, 0.1814], ["C", 0.8333, 0.1667, 0.1814], ["Si", 1.0, 0.5, 0.2234], ["Si", 0.1667, 0.8333, 0.2234], ["Si", 0.0, 0.0, 0.2234], ["Si", 0.1667, 0.3333, 0.2234], ["Si", 0.3333, 0.6667, 0.2234], ["Si", 0.3333, 0.1667, 0.2234], ["Si", 0.5, 0.5, 0.2234], ["Si", 0.6667, 0.8333, 0.2234], ["Si", 0.5, 1.0, 0.2234], ["Si", 0.6667, 0.3333, 0.2234], ["Si", 0.8333, 0.6667, 0.2234], ["Si", 0.8333, 0.1667, 0.2234], ["C", 0.1667, 0.6667, 0.2373], ["C", 0.3333, 0.0, 0.2373], ["C", 0.1667, 0.1667, 0.2373], ["C", 0.3333, 0.5, 0.2373], ["C", 0.5, 0.8333, 0.2373], ["C", 0.5, 0.3333, 0.2373], ["C", 0.6667, 0.6667, 0.2373], ["C", 0.8333, 0.0, 0.2373], ["C", 0.6667, 0.1667, 0.2373], ["C", 0.8333, 0.5, 0.2373], ["C", 0.0, 0.8333, 0.2373], ["C", 0.0, 0.3333, 0.2373], ["H", 0.1667, 0.6667, 0.2611], ["H", 0.3333, 0.0, 0.2611], ["H", 0.1667, 0.1667, 0.2611], ["H", 0.3333, 0.5, 0.2611], ["H", 0.5, 0.8333, 0.2611], ["H", 0.5, 0.3333, 0.2611], ["H", 0.6667, 0.6667, 0.2611], ["H", 0.8333, 0.0, 0.2611], ["H", 0.6667, 0.1667, 0.2611], ["H", 0.8333, 0.5, 0.2611], ["H", 0.0, 0.8333, 0.2611], ["H", 0.0, 0.3333, 0.2611], ["O", 0.8215, 0.5174, 0.6914], ["Ti", 0.2412, 0.6971, 0.7321], ["O", 0.8153, 0.1705, 0.6441], ["Ti", 0.4222, 0.8517, 0.6753], ["O", 0.8133, 0.6117, 0.7457], ["Ti", 0.6573, 0.5069, 0.6729], ["O", 0.3985, 0.8527, 0.7589], ["O", 0.355, 0.6892, 0.6444], ["O", 0.8182, 0.1773, 0.9627], ["O", 0.0604, 0.2811, 0.7883], ["O", 0.6052, 0.9859, 0.6902], ["O", 0.1946, 0.3753, 0.646], ["Ti", 0.823, 0.0733, 0.8928], ["O", 0.9851, 0.9434, 0.7495], ["O", 0.3081, 0.1267, 0.6443], ["O", 0.8777, 0.511, 0.8534], ["Ti", 0.1747, 0.6546, 0.9351], ["Ti", 0.6717, 0.1704, 0.6652], ["O", 0.4862, 0.1419, 0.9204], ["O", 0.2227, 0.2272, 0.7504], ["O", 0.3389, 0.6849, 0.9645], ["O", 0.9709, 0.215, 0.7286], ["O", 0.0226, 0.0301, 0.9631], ["O", 0.8316, 0.2274, 0.8762], ["O", 0.7608, 0.9426, 0.8653], ["O", 0.7013, 0.4063, 0.8119], ["O", 0.861, 0.9513, 0.8084], ["O", 0.0956, 0.144, 0.8299], ["Ga", 0.8407, 0.5083, 0.9394], ["O", 0.3905, 0.3211, 0.8033], ["O", 0.4952, 0.5029, 0.6456], ["O", 0.3424, 0.4138, 0.7006], ["O", 0.5513, 0.3523, 0.6973], ["O", 0.8584, 0.3853, 0.7533], ["Ga", 0.9277, 0.1498, 0.8156], ["O", 0.66, 0.3242, 0.6442], ["O", 0.6513, 0.5254, 0.9132], ["O", 0.501, 0.5227, 0.9627], ["O", 0.5004, 0.9996, 0.9647], ["O", 0.1018, 0.6345, 0.7017], ["Ga", 0.0261, 0.9368, 0.8214], ["Ti", 0.3412, 0.5107, 0.6711], ["O", 0.822, 0.6552, 0.6437], ["O", 0.1478, 0.7959, 0.7524], ["O", 0.2124, 0.5282, 0.9197], ["O", 0.9999, 0.5187, 0.6442], ["Ti", 0.998, 0.6462, 0.6729], ["O", 0.6838, 0.6706, 0.6896], ["Ti", 0.5546, 0.9659, 0.7819], ["Ti", 0.7694, 0.0866, 0.7173], ["Ti", 0.5502, 0.3247, 0.9021], ["O", 0.1876, 0.8333, 0.9641], ["O", 0.678, 0.3396, 0.9657], ["Ti", 0.7641, 0.3151, 0.8488], ["O", 0.3148, 0.1336, 0.9645], ["O", 0.7443, 0.3491, 0.9147], ["O", 0.0126, 0.85, 0.8592], ["Ga", 0.5374, 0.2908, 0.7907], ["O", 0.5831, 0.288, 0.8659], ["O", 0.694, 0.6617, 0.837], ["O", 0.7012, 0.0355, 0.7539], ["O", 0.0033, 0.5231, 0.963], ["Ga", 0.6977, 0.8334, 0.8308], ["O", 0.3492, 0.3162, 0.9153], ["O", 0.3713, 0.6934, 0.7], ["O", 0.0092, 0.6632, 0.9153], ["O", 0.3382, 0.8335, 0.92], ["Ti", 0.7499, 0.4358, 0.732], ["O", 0.5065, 0.0069, 0.6424], ["Ti", 0.1834, 0.9803, 0.6705], ["O", 0.9976, 0.8241, 0.6866], ["O", 0.7932, 0.2065, 0.8198], ["Ti", 0.3214, 0.9964, 0.9382], ["Ga", 0.0163, 0.3613, 0.7566], ["O", 0.0003, 0.9819, 0.6449], ["Ti", 0.0043, 0.8252, 0.898], ["O", 0.1808, 0.5362, 0.7508], ["Ga", 0.6719, 0.1824, 0.9407], ["Ti", 0.0548, 0.0929, 0.7262], ["Ti", 0.3905, 0.2625, 0.7244], ["Ga", 0.9674, 0.7691, 0.7605], ["O", 0.5119, 0.6844, 0.9183], ["O", 0.311, 0.9215, 0.6881], ["O", 0.5628, 0.859, 0.8112], ["Ti", 0.5116, 0.8394, 0.9359], ["O", 0.8614, 0.985, 0.7003], ["O", 0.1932, 0.1135, 0.6986], ["O", 0.5617, 0.3555, 0.752], ["O", 0.483, 0.0931, 0.791], ["O", 0.193, 0.3282, 0.9619], ["Ga", 0.3478, 0.4744, 0.9338], ["Ti", 0.8312, 0.842, 0.6725], ["O", 0.19, 0.0215, 0.7944], ["O", 0.7538, 0.2427, 0.701], ["Ti", 0.6796, 0.6793, 0.9338], ["O", 0.6966, 0.8417, 0.6443], ["O", 0.0141, 0.1391, 0.9089], ["Ti", 0.148, 0.1574, 0.9339], ["O", 0.1473, 0.8158, 0.6429], ["O", 0.653, 0.8248, 0.9635], ["O", 0.6546, 0.0078, 0.9183], ["O", 0.8404, 0.8129, 0.9131], ["Ga", 0.2986, 0.9733, 0.7673], ["O", 0.8111, 0.6464, 0.963], ["Ti", 0.2093, 0.2143, 0.7938], ["O", 0.1699, 0.9904, 0.9154], ["O", 0.9465, 0.7444, 0.8021], ["O", 0.3726, 0.0982, 0.7356], ["Ti", 0.8088, 0.5931, 0.8262]]}, "structure_after_r2scan": {"lattice_angstrom": [[9.228, 5.328, 0.0], [-9.228, 5.328, 0.0], [0.0, 0.0, 45.091]], "sites_fractional": [["Si", 0.0001, 0.5021, 0.6084], ["Si", 0.1624, 0.8282, 0.6068], ["Si", 0.0006, 0.9984, 0.6086], ["Si", 0.1707, 0.3398, 0.6099], ["Si", 0.3379, 0.6719, 0.6079], ["Si", 0.3286, 0.1597, 0.6087], ["Si", 0.4985, 0.5002, 0.6082], ["Si", 0.6723, 0.8351, 0.6084], ["Si", 0.5, 0.0001, 0.6061], ["Si", 0.6655, 0.332, 0.6074], ["Si", 0.8312, 0.6639, 0.6072], ["Si", 0.8324, 0.167, 0.6074], ["C", 0.1682, 0.6655, 0.5937], ["C", 0.3311, 0.9965, 0.5935], ["C", 0.1664, 0.1689, 0.5954], ["C", 0.3351, 0.5031, 0.5942], ["C", 0.5046, 0.8354, 0.5939], ["C", 0.497, 0.3312, 0.5953], ["C", 0.6655, 0.6653, 0.5941], ["C", 0.8361, 0.0021, 0.5942], ["C", 0.6665, 0.1673, 0.5931], ["C", 0.8321, 0.4984, 0.5938], ["C", 0.9977, 0.8315, 0.5934], ["C", 0.0013, 0.3346, 0.5954], ["Si", 0.167, 0.6662, 0.552], ["Si", 0.3326, 0.9991, 0.5518], ["Si", 0.1663, 0.1672, 0.5528], ["Si", 0.3336, 0.5005, 0.5522], ["Si", 0.501, 0.8334, 0.552], ["Si", 0.4991, 0.3328, 0.5525], ["Si", 0.6662, 0.6663, 0.5521], ["Si", 0.834, 0.0004, 0.5522], ["Si", 0.6667, 0.1669, 0.5516], ["Si", 0.8331, 0.4996, 0.552], ["Si", 0.9993, 0.8329, 0.5519], ["Si", 0.0006, 0.3335, 0.5526], ["C", 0.1667, 0.5, 0.5381], ["C", 0.3333, 0.8333, 0.5381], ["C", 0.1667, 1.0, 0.5381], ["C", 0.3333, 0.3333, 0.5381], ["C", 0.5, 0.6667, 0.5381], ["C", 0.5, 0.1667, 0.5381], ["C", 0.6667, 0.5, 0.5381], ["C", 0.8333, 0.8333, 0.5381], ["C", 0.6667, 1.0, 0.5381], ["C", 0.8333, 0.3333, 0.5381], ["C", 0.0, 0.6667, 0.5381], ["C", 0.0, 0.1667, 0.5381], ["Si", 0.1667, 0.5, 0.4961], ["Si", 0.3333, 0.8333, 0.4961], ["Si", 0.1667, 1.0, 0.4961], ["Si", 0.3333, 0.3333, 0.4961], ["Si", 0.5, 0.6667, 0.4961], ["Si", 0.5, 0.1667, 0.4961], ["Si", 0.6667, 0.5, 0.4961], ["Si", 0.8333, 0.8333, 0.4961], ["Si", 0.6667, 1.0, 0.4961], ["Si", 0.8333, 0.3333, 0.4961], ["Si", 0.0, 0.6667, 0.4961], ["Si", 0.0, 0.1667, 0.4961], ["C", 0.1667, 0.6667, 0.4821], ["C", 0.3333, 0.0, 0.4821], ["C", 0.1667, 0.1667, 0.4821], ["C", 0.3333, 0.5, 0.4821], ["C", 0.5, 0.8333, 0.4821], ["C", 0.5, 0.3333, 0.4821], ["C", 0.6667, 0.6667, 0.4821], ["C", 0.8333, 0.0, 0.4821], ["C", 0.6667, 0.1667, 0.4821], ["C", 0.8333, 0.5, 0.4821], ["C", 0.0, 0.8333, 0.4821], ["C", 0.0, 0.3333, 0.4821], ["Si", 0.1667, 0.6667, 0.4402], ["Si", 0.3333, 0.0, 0.4402], ["Si", 0.1667, 0.1667, 0.4402], ["Si", 0.3333, 0.5, 0.4402], ["Si", 0.5, 0.8333, 0.4402], ["Si", 0.5, 0.3333, 0.4402], ["Si", 0.6667, 0.6667, 0.4402], ["Si", 0.8333, 0.0, 0.4402], ["Si", 0.6667, 0.1667, 0.4402], ["Si", 0.8333, 0.5, 0.4402], ["Si", 0.0, 0.8333, 0.4402], ["Si", 0.0, 0.3333, 0.4402], ["C", 1.0, 0.5, 0.4264], ["C", 0.1667, 0.8333, 0.4264], ["C", 0.0, 0.0, 0.4264], ["C", 0.1667, 0.3333, 0.4264], ["C", 0.3333, 0.6667, 0.4264], ["C", 0.3333, 0.1667, 0.4264], ["C", 0.5, 0.5, 0.4264], ["C", 0.6667, 0.8333, 0.4264], ["C", 0.5, 1.0, 0.4264], ["C", 0.6667, 0.3333, 0.4264], ["C", 0.8333, 0.6667, 0.4264], ["C", 0.8333, 0.1667, 0.4264], ["Si", 1.0, 0.5, 0.3844], ["Si", 0.1667, 0.8333, 0.3844], ["Si", 0.0, 0.0, 0.3844], ["Si", 0.1667, 0.3333, 0.3844], ["Si", 0.3333, 0.6667, 0.3844], ["Si", 0.3333, 0.1667, 0.3844], ["Si", 0.5, 0.5, 0.3844], ["Si", 0.6667, 0.8333, 0.3844], ["Si", 0.5, 1.0, 0.3844], ["Si", 0.6667, 0.3333, 0.3844], ["Si", 0.8333, 0.6667, 0.3844], ["Si", 0.8333, 0.1667, 0.3844], ["C", 0.1667, 0.6667, 0.3704], ["C", 0.3333, 0.0, 0.3704], ["C", 0.1667, 0.1667, 0.3704], ["C", 0.3333, 0.5, 0.3704], ["C", 0.5, 0.8333, 0.3704], ["C", 0.5, 0.3333, 0.3704], ["C", 0.6667, 0.6667, 0.3704], ["C", 0.8333, 0.0, 0.3704], ["C", 0.6667, 0.1667, 0.3704], ["C", 0.8333, 0.5, 0.3704], ["C", 0.0, 0.8333, 0.3704], ["C", 0.0, 0.3333, 0.3704], ["H", 0.1667, 0.6667, 0.3467], ["H", 0.3333, 0.0, 0.3467], ["H", 0.1667, 0.1667, 0.3467], ["H", 0.3333, 0.5, 0.3467], ["H", 0.5, 0.8333, 0.3467], ["H", 0.5, 0.3333, 0.3467], ["H", 0.6667, 0.6667, 0.3467], ["H", 0.8333, 0.0, 0.3467], ["H", 0.6667, 0.1667, 0.3467], ["H", 0.8333, 0.5, 0.3467], ["H", 0.0, 0.8333, 0.3467], ["H", 0.0, 0.3333, 0.3467], ["Si", 0.0005, 0.502, 0.9998], ["Si", 0.1688, 0.8328, 0.0003], ["Si", 0.0028, 0.0047, 0.9988], ["Si", 0.1702, 0.3323, 0.9986], ["Si", 0.3342, 0.6698, 0.0009], ["Si", 0.3306, 0.1622, 0.0005], ["Si", 0.4989, 0.5028, 0.999], ["Si", 0.6665, 0.834, 1.0], ["Si", 0.5004, 0.0004, 0.0015], ["Si", 0.6664, 0.3337, 0.0013], ["Si", 0.8303, 0.664, 0.9998], ["Si", 0.8307, 0.1687, 0.9981], ["C", 0.1663, 0.6662, 0.0143], ["C", 0.3334, 0.9988, 0.0148], ["C", 0.1676, 0.1675, 0.0142], ["C", 0.3327, 0.501, 0.0133], ["C", 0.5013, 0.8343, 0.0145], ["C", 0.4977, 0.334, 0.0128], ["C", 0.6666, 0.6672, 0.0136], ["C", 0.8339, 0.0019, 0.0125], ["C", 0.666, 0.1669, 0.0146], ["C", 0.8342, 0.5009, 0.0143], ["C", 0.9995, 0.8336, 0.012], ["C", 0.0019, 0.3339, 0.0119], ["Si", 0.1664, 0.6663, 0.056], ["Si", 0.3333, 0.9997, 0.0562], ["Si", 0.1667, 0.167, 0.0558], ["Si", 0.3329, 0.4997, 0.0555], ["Si", 0.5004, 0.8335, 0.0561], ["Si", 0.4991, 0.3334, 0.0554], ["Si", 0.6666, 0.6666, 0.0556], ["Si", 0.8334, 0.0005, 0.0551], ["Si", 0.6666, 0.1664, 0.056], ["Si", 0.8338, 0.5003, 0.056], ["Si", 0.9997, 0.8334, 0.0552], ["Si", 0.0005, 0.3332, 0.0549], ["C", 0.1667, 0.5, 0.0697], ["C", 0.3333, 0.8333, 0.0697], ["C", 0.1667, 1.0, 0.0697], ["C", 0.3333, 0.3333, 0.0697], ["C", 0.5, 0.6667, 0.0697], ["C", 0.5, 0.1667, 0.0697], ["C", 0.6667, 0.5, 0.0697], ["C", 0.8333, 0.8333, 0.0697], ["C", 0.6667, 1.0, 0.0697], ["C", 0.8333, 0.3333, 0.0697], ["C", 0.0, 0.6667, 0.0697], ["C", 0.0, 0.1667, 0.0697], ["Si", 0.1667, 0.5, 0.1117], ["Si", 0.3333, 0.8333, 0.1117], ["Si", 0.1667, 1.0, 0.1117], ["Si", 0.3333, 0.3333, 0.1117], ["Si", 0.5, 0.6667, 0.1117], ["Si", 0.5, 0.1667, 0.1117], ["Si", 0.6667, 0.5, 0.1117], ["Si", 0.8333, 0.8333, 0.1117], ["Si", 0.6667, 1.0, 0.1117], ["Si", 0.8333, 0.3333, 0.1117], ["Si", 0.0, 0.6667, 0.1117], ["Si", 0.0, 0.1667, 0.1117], ["C", 0.1667, 0.6667, 0.1257], ["C", 0.3333, 0.0, 0.1257], ["C", 0.1667, 0.1667, 0.1257], ["C", 0.3333, 0.5, 0.1257], ["C", 0.5, 0.8333, 0.1257], ["C", 0.5, 0.3333, 0.1257], ["C", 0.6667, 0.6667, 0.1257], ["C", 0.8333, 0.0, 0.1257], ["C", 0.6667, 0.1667, 0.1257], ["C", 0.8333, 0.5, 0.1257], ["C", 0.0, 0.8333, 0.1257], ["C", 0.0, 0.3333, 0.1257], ["Si", 0.1667, 0.6667, 0.1675], ["Si", 0.3333, 0.0, 0.1675], ["Si", 0.1667, 0.1667, 0.1675], ["Si", 0.3333, 0.5, 0.1675], ["Si", 0.5, 0.8333, 0.1675], ["Si", 0.5, 0.3333, 0.1675], ["Si", 0.6667, 0.6667, 0.1675], ["Si", 0.8333, 0.0, 0.1675], ["Si", 0.6667, 0.1667, 0.1675], ["Si", 0.8333, 0.5, 0.1675], ["Si", 0.0, 0.8333, 0.1675], ["Si", 0.0, 0.3333, 0.1675], ["C", 1.0, 0.5, 0.1814], ["C", 0.1667, 0.8333, 0.1814], ["C", 0.0, 0.0, 0.1814], ["C", 0.1667, 0.3333, 0.1814], ["C", 0.3333, 0.6667, 0.1814], ["C", 0.3333, 0.1667, 0.1814], ["C", 0.5, 0.5, 0.1814], ["C", 0.6667, 0.8333, 0.1814], ["C", 0.5, 1.0, 0.1814], ["C", 0.6667, 0.3333, 0.1814], ["C", 0.8333, 0.6667, 0.1814], ["C", 0.8333, 0.1667, 0.1814], ["Si", 1.0, 0.5, 0.2234], ["Si", 0.1667, 0.8333, 0.2234], ["Si", 0.0, 0.0, 0.2234], ["Si", 0.1667, 0.3333, 0.2234], ["Si", 0.3333, 0.6667, 0.2234], ["Si", 0.3333, 0.1667, 0.2234], ["Si", 0.5, 0.5, 0.2234], ["Si", 0.6667, 0.8333, 0.2234], ["Si", 0.5, 1.0, 0.2234], ["Si", 0.6667, 0.3333, 0.2234], ["Si", 0.8333, 0.6667, 0.2234], ["Si", 0.8333, 0.1667, 0.2234], ["C", 0.1667, 0.6667, 0.2373], ["C", 0.3333, 0.0, 0.2373], ["C", 0.1667, 0.1667, 0.2373], ["C", 0.3333, 0.5, 0.2373], ["C", 0.5, 0.8333, 0.2373], ["C", 0.5, 0.3333, 0.2373], ["C", 0.6667, 0.6667, 0.2373], ["C", 0.8333, 0.0, 0.2373], ["C", 0.6667, 0.1667, 0.2373], ["C", 0.8333, 0.5, 0.2373], ["C", 0.0, 0.8333, 0.2373], ["C", 0.0, 0.3333, 0.2373], ["H", 0.1667, 0.6667, 0.2611], ["H", 0.3333, 0.0, 0.2611], ["H", 0.1667, 0.1667, 0.2611], ["H", 0.3333, 0.5, 0.2611], ["H", 0.5, 0.8333, 0.2611], ["H", 0.5, 0.3333, 0.2611], ["H", 0.6667, 0.6667, 0.2611], ["H", 0.8333, 0.0, 0.2611], ["H", 0.6667, 0.1667, 0.2611], ["H", 0.8333, 0.5, 0.2611], ["H", 0.0, 0.8333, 0.2611], ["H", 0.0, 0.3333, 0.2611], ["O", 0.8205, 0.515, 0.6916], ["Ti", 0.2376, 0.6919, 0.7318], ["O", 0.8152, 0.1681, 0.644], ["Ti", 0.4218, 0.8496, 0.6752], ["O", 0.809, 0.6107, 0.7462], ["Ti", 0.6566, 0.5055, 0.6729], ["O", 0.3958, 0.8483, 0.7585], ["O", 0.3557, 0.6871, 0.6445], ["O", 0.8178, 0.1757, 0.9625], ["O", 0.0555, 0.2752, 0.7882], ["O", 0.6038, 0.9803, 0.6905], ["O", 0.1943, 0.3719, 0.646], ["Ti", 0.8236, 0.0712, 0.8933], ["O", 0.9842, 0.9426, 0.7497], ["O", 0.3087, 0.1259, 0.6443], ["O", 0.8786, 0.5103, 0.8533], ["Ti", 0.1732, 0.6534, 0.9351], ["Ti", 0.6723, 0.1686, 0.6648], ["O", 0.4862, 0.1406, 0.9202], ["O", 0.2236, 0.2273, 0.7506], ["O", 0.3384, 0.6838, 0.9644], ["O", 0.9696, 0.2129, 0.7286], ["O", 0.0205, 0.0276, 0.9629], ["O", 0.8347, 0.2274, 0.8774], ["O", 0.7604, 0.9429, 0.8652], ["O", 0.6994, 0.4027, 0.8123], ["O", 0.8589, 0.9483, 0.8087], ["O", 0.0937, 0.1412, 0.8301], ["Ga", 0.8397, 0.5055, 0.9397], ["O", 0.3888, 0.3168, 0.8038], ["O", 0.4955, 0.5011, 0.6456], ["O", 0.3458, 0.4122, 0.7001], ["O", 0.5534, 0.35, 0.698], ["O", 0.8541, 0.3822, 0.7532], ["Ga", 0.9268, 0.1471, 0.8163], ["O", 0.6607, 0.323, 0.6444], ["O", 0.6508, 0.5228, 0.9133], ["O", 0.4998, 0.521, 0.9625], ["O", 0.4998, 0.9987, 0.9645], ["O", 0.1005, 0.6354, 0.7017], ["Ga", 0.0248, 0.9354, 0.8218], ["Ti", 0.3392, 0.507, 0.6707], ["O", 0.8218, 0.6538, 0.6439], ["O", 0.1451, 0.7922, 0.7529], ["O", 0.2114, 0.5265, 0.9198], ["O", 0.9989, 0.5176, 0.6442], ["Ti", 0.9958, 0.6443, 0.6724], ["O", 0.6842, 0.6689, 0.6897], ["Ti", 0.5511, 0.9601, 0.7814], ["Ti", 0.7676, 0.0816, 0.7172], ["Ti", 0.5476, 0.3227, 0.9022], ["O", 0.1876, 0.8317, 0.9641], ["O", 0.6771, 0.3376, 0.9654], ["Ti", 0.7652, 0.3145, 0.85], ["O", 0.3136, 0.1323, 0.9643], ["O", 0.7446, 0.3482, 0.9144], ["O", 0.0127, 0.8511, 0.8598], ["Ga", 0.5352, 0.2857, 0.7912], ["O", 0.5812, 0.2853, 0.8661], ["O", 0.694, 0.6595, 0.8373], ["O", 0.6997, 0.0316, 0.7543], ["O", 0.0033, 0.5226, 0.963], ["Ga", 0.6952, 0.8301, 0.8308], ["O", 0.3465, 0.3133, 0.9156], ["O", 0.368, 0.6901, 0.7001], ["O", 0.0084, 0.6628, 0.9154], ["O", 0.3369, 0.8321, 0.9198], ["Ti", 0.7466, 0.4356, 0.7322], ["O", 0.507, 0.0056, 0.6426], ["Ti", 0.183, 0.98, 0.6701], ["O", 0.996, 0.8218, 0.6864], ["O", 0.7962, 0.2087, 0.8213], ["Ti", 0.3213, 0.9943, 0.9382], ["Ga", 0.0113, 0.3572, 0.7567], ["O", 0.0011, 0.9808, 0.6449], ["Ti", 0.0028, 0.8248, 0.8985], ["O", 0.1767, 0.5303, 0.7505], ["Ga", 0.672, 0.1811, 0.9407], ["Ti", 0.0545, 0.0919, 0.7261], ["Ti", 0.3915, 0.2608, 0.7247], ["Ga", 0.9655, 0.768, 0.7605], ["O", 0.5109, 0.6825, 0.9181], ["O", 0.3113, 0.9213, 0.6878], ["O", 0.5605, 0.8548, 0.811], ["Ti", 0.5097, 0.8368, 0.936], ["O", 0.862, 0.9842, 0.6999], ["O", 0.192, 0.1121, 0.6987], ["O", 0.5585, 0.3535, 0.7527], ["O", 0.481, 0.0886, 0.7909], ["O", 0.1919, 0.326, 0.9618], ["Ga", 0.3454, 0.4714, 0.9341], ["Ti", 0.8312, 0.841, 0.6719], ["O", 0.1876, 0.0198, 0.7943], ["O", 0.7537, 0.2369, 0.7009], ["Ti", 0.678, 0.6767, 0.9341], ["O", 0.6965, 0.8405, 0.6443], ["O", 0.0148, 0.1346, 0.9086], ["Ti", 0.147, 0.154, 0.9343], ["O", 0.1462, 0.8142, 0.643], ["O", 0.6527, 0.8231, 0.9633], ["O", 0.6531, 0.0055, 0.9181], ["O", 0.8386, 0.8125, 0.9135], ["Ga", 0.2962, 0.9691, 0.7673], ["O", 0.8091, 0.6436, 0.9628], ["Ti", 0.208, 0.2122, 0.7935], ["O", 0.1701, 0.9887, 0.9156], ["O", 0.9449, 0.7418, 0.8023], ["O", 0.3699, 0.0946, 0.7358], ["Ti", 0.8075, 0.59, 0.826]]}, "definitions": "The barrier for holes is the channel's valence edge less the insulator's, and that for electrons is the insulator's conduction edge less the channel's. By our own rule, the glass's valence edge passes over one filled level for every 20 anions, which in oxides usually puts it 0.2 to 0.7 eV under the highest, and with nitrogen can put it further. Its conduction edge passes over up to as many empty levels that are spread over fewer than ten atoms.", "run_times": ["r²SCAN and HSE06 on the channel's crystal (8 atoms): 8 s on 16 vCPUs (Intel Xeon).", "melt, quench and vibrations of the glass with PET-MAD, 6 runs (114 atoms): 1,503 to 3,183 s each on 4 vCPUs (AMD EPYC, Intel Xeon).", "r²SCAN relaxation of the glass in the DFT code, 6 runs (114 atoms): 190 to 636 s each on 16 vCPUs (AMD EPYC).", "levels of the glass in the DFT code, once with HSE06 and twice with dielectric-dependent PBE0, 6 runs (114 atoms): 344 to 808 s each on 16 vCPUs (AMD EPYC).", "melt and quench of the insulator on the channel with PET-MAD, 10 runs (277 atoms): 732 to 2,500 s each on 16 vCPUs (AMD EPYC, Intel Xeon).", "r²SCAN relaxation of the stack in the DFT code, 10 runs (373 atoms): 135 to 520 s each on 16 vCPUs (AMD EPYC, Intel Xeon)."]}